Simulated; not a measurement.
{"step": "CH3C(CH2)C(CH3)CH3* → dmbd* + H*", "abbreviations": {"dmbd": "2,3-dimethylbutadiene, C6H10"}, "face": "Ru(0001)", "about": "Part of a network of reactions for the thermal atomic layer deposition of Ru on itself. The slab was cut from the crystal at rev-vdW-DF2's lattice (a = 2.711, c = 4.276 Å), and is 6.4 Å thick, with its lowest 50% of atoms held. In rev-vdW-DF2's tests of this slab with Cl, CO and an adatom, a finer k-mesh than the energies' moved an energy of adsorption by up to 0.01 eV (0.5%), a wider cell (where the site was the same) by 0.01 eV (0.6%), and more held layers by 0.07 eV (3.3%), where the percentages are of those energies' mean size.", "method": "Plane-wave PAW DFT in our DFT code. rev-vdW-DF2 made the structures and vibrations, from starts that learned potentials proposed, and r²SCAN+rVV10, optB88-vdW and RPBE are single points on those structures. optB88-vdW is close kin to rev-vdW-DF2, so their agreement shows little, and RPBE has no dispersion, so it binds large fragments too weakly. A star marks what is adsorbed. Each fragment is alone in its cell on a clean face, where a film that grows is crowded and rough. Energies are electronic, with no zero-point energy unless they say so. The slab is Ru64, with its lowest 32 atoms held, in a cell of 1.02 nm² by 25 Å, with a dipole correction. Its k-mesh is 2×2 shifted for structures and 3×3 shifted for energies, which are extrapolated from a Gaussian smearing of 0.2 eV. Each energy had a search for lower electronic states. rev-vdW-DF2's also tested for a magnet, and the other methods have spin only where it found one. Wavenumbers are with the slab held still, so by the reduced mass the stretch of a bond to one of its atoms is too low, by up to about half where that atom is much the lighter. Reactants and products are each at their lowest found, and apart, from runs that aren't among those timed here. Atoms count as bonded within 1.22 times the sum of their covalent radii plus 0.1 Å, and hollows of different stacking aren't told apart.", "search": "The learned potential PET-MAD began 18 scans and 40 guesses with the bonds half made, and refined the lowest, which it also tried at 24 other places. Another learned potential climbed from 32 copies of the lowest tops. DFT tried 2 of the lowest paths, and a lower one may exist. Moves between sites and conformers are taken to be faster than the step. One calculator jumped between all these structures, which is the likely cause of any warning on its trajectory's energy.", "known_errors": ["Against 15 barriers of small molecules on Ru, Rh, Ir and NiAl, derived from measurements (three are those of functionals that match molecular beams, one of them RPBE), the mean absolute error was 0.41 eV (46% of the mean size) in rev-vdW-DF2, 0.50 (55%) in r²SCAN+rVV10, 0.35 (39%) in optB88-vdW and 0.16 (18%) in RPBE. On average rev-vdW-DF2 put the 7 from the gas 0.56 eV (77%) too low, the 5 splittings on the surface 0.29 eV (31%) too low and the 3 recombinations 0.28 eV (22%) too high. In rev-vdW-DF2, 29 differences between them of over 0.2 eV (0.87 on average) were 58% off, and 86% had the right sign. So rev-vdW-DF2 missed our pass mark (0.2 eV and 25%, with differences under 50% off and 85% right in sign). RPBE met it. Trends between faces are barely tested. No measured case had a halogen, a precursor or a large ligand, or was on Mo or a silicide.", "A random 162 steps were searched again on PET-MAD alone, about three times as hard and from another seed. In rev-vdW-DF2 its top was over 0.1 eV lower (about 14% of a typical barrier) in 24, and that much higher in 11. Only 10 of the lower ones were converged saddles that lead to the products, and those were at most 0.5 eV lower.", "As a test of the program alone, VASP made r²SCAN+rVV10 single points on the same structures for 1099 steps of smaller fragments without spin. Its barriers differed from our DFT code's by a mean 0.004 eV (0.6% of their mean size), and by at most 0.03."], "outcome": "The top is a saddle that was converged on DFT's forces, with a negative curvature along its mode. DFT relaxations from its two sides gave the structures before and after it. Those could stop at 0.05 eV/Å, so either may be a shelf and no true minimum.", "top_above_the_reactants_eV": {"rev-vdW-DF2": 0.24, "r²SCAN+rVV10": 0.22, "optB88-vdW": 0.38, "RPBE": 0.31, "range": "0.16 eV, 56% of their mean size (0.16 eV without RPBE)"}, "reaction_energy_eV": {"rev-vdW-DF2": -0.63, "r²SCAN+rVV10": -0.68, "optB88-vdW": -0.43, "RPBE": -0.55, "range": "0.25 eV, 44% of their mean size (0.25 eV without RPBE)", "signs": "agree"}, "rates": {"about": "By transition-state theory, at kT/h over the highest in free energy of the top and the two sides, with no tunnelling, diffusion or count of equivalent paths. Where two fragments meet, a constant is per site, and is to be multiplied by both coverages. The adsorbate's atoms vibrate harmonically on a rigid slab, with imaginary modes and those under 50 cm⁻¹ raised to that, which understates the entropy of what is loosely bound.", "°C": [200, 300, 400], "forward": {"rev-vdW-DF2_zero_point_change_to_the_top_eV": -0.14, "rev-vdW-DF2_prefactor_over_the_top_at_300_°C_per_s": "3.0e+12", "log10_rate_constant_per_s": {"rev-vdW-DF2": [11.4, 11.6, 11.8], "r²SCAN+rVV10": [11.6, 11.8, 11.9], "optB88-vdW": [9.9, 10.4, 10.7], "RPBE": [10.7, 11.0, 11.3], "range": [1.7, 1.4, 1.2], "range_without_RPBE": [1.7, 1.4, 1.2]}}, "backward": {"rev-vdW-DF2_zero_point_change_to_the_top_eV": 0.04, "rev-vdW-DF2_prefactor_over_the_top_at_300_°C_per_s": "1.0e+13", "log10_rate_constant_per_s": {"rev-vdW-DF2": [3.3, 5.0, 6.3], "r²SCAN+rVV10": [3.0, 4.8, 6.0], "optB88-vdW": [4.0, 5.6, 6.7], "RPBE": [3.4, 5.1, 6.3], "range": [1.0, 0.8, 0.7], "range_without_RPBE": [1.0, 0.8, 0.7]}}}, "in_rev-vdW-DF2": {"apart": {"CH3C(CH2)C(CH3)CH3*": "C to 1 Ru (×2); H to 1 Ru", "dmbd*": "C to 2 Ru; H to 1 Ru (×2); C to 1 Ru (×2); C to 3 Ru", "H*": "H to 3 Ru"}, "along_the_path": {"before": {"eV_against_the_top_on_the_structures_mesh": 0.0, "parting_C14–H17_Å": 1.25, "bonded": "C to 3 Ru; H to 1 Ru (×2); C to 1 Ru (×3)"}, "top": {"eV_against_the_top_on_the_structures_mesh": 0.0, "parting_C14–H17_Å": 1.34, "bonded": "C to 3 Ru; H to 1 Ru (×2); C to 1 Ru (×3)"}, "after": {"eV_against_the_top_on_the_structures_mesh": -0.46, "parting_C14–H17_Å": 2.27, "bonded": "C to 3 Ru; C to 1 Ru (×2); H to 3 Ru"}}, "at_the_top": {"bonds_to_the_slab_Å": {"C1–Ru(s)": [2.23, 2.31, 2.52], "H3–Ru(s)": [1.96], "C4–Ru(s)": [2.16], "C9–Ru(s)": [2.26], "C14–Ru(s)": [2.31], "H17–Ru(s)": [1.78]}, "own_bonds_Å": {"C1–H3": 1.15, "C1–C4": 1.46, "C4–C5": 1.51, "C4–C9": 1.49, "C9–C10": 1.52, "C9–C14": 1.47, "C14–H17": 1.34}, "bader_charge_e": -0.37, "bader_charges_e": {"C1": -0.28, "C4": -0.07, "C5": 0.03, "C9": -0.08, "C10": -0.0, "C14": -0.1}, "work_function_eV": {"clean": 5.3, "with_it": 4.04}, "d_band_centre_of_the_bonded_atoms_when_clean_eV": -1.46, "largest_move_of_a_slab_atom_Å": 0.22, "wavenumbers_cm-1": "323i 87 99 130 177 207 251 305 314 327 353 364 399 441 477 513 661 695 720 869 914 954 976 991 1004 1058 1096 1114 1144 1180 1242 1298 1332 1351 1360 1371 1416 1418 1424 1448 1566 2404 2708 2834 2888 2906 2973 2979 2998 3004 3050", "structure_Å": "C1 0.00 0.00 1.76; H2 0.89 -0.50 2.20; H3 -0.89 -0.71 1.92; C4 -0.21 1.38 2.19; C5 0.83 2.00 3.10; H6 0.57 1.82 4.16; H7 0.93 3.08 2.95; H8 1.82 1.55 2.91; C9 -1.59 1.93 2.22; C10 -1.72 3.34 2.74; H11 -1.39 3.40 3.79; H12 -1.07 4.08 2.21; H13 -2.76 3.70 2.68; C14 -2.76 1.07 2.47; H15 -3.54 1.56 3.06; H16 -2.55 0.05 2.83; H17 -3.57 0.75 1.46; Ru(s) -1.17 -0.94 0.00; Ru(s) 1.56 -0.91 0.01; Ru(s) 0.20 1.44 0.07; Ru(s) -2.54 1.48 0.21"}}, "run_times": ["a search for a fragment's poses with the learned potential PET-MAD (81 atoms): 199 s on 16 vCPUs (AMD EPYC).", "a search for a step's saddles with the learned potential PET-MAD (81 atoms): 591 s on 16 vCPUs (AMD EPYC).", "rev-vdW-DF2 search for a saddle and its ends in our DFT code, with the learned potential PET-MAD choosing the steps (81 atoms): 420 s on 16 vCPUs (AMD EPYC).", "rev-vdW-DF2 relaxation of a slab in our DFT code (64 atoms): 29 s on 16 vCPUs (AMD EPYC).", "rev-vdW-DF2 single point on a slab in our DFT code, with a search for lower electronic states, 3 runs (64 to 81 atoms): 18 to 319 s each on 16 vCPUs (AMD EPYC).", "r²SCAN+rVV10 single point on a slab in our DFT code, with a search for lower electronic states, 2 runs (64 to 81 atoms): 115 to 137 s each on 16 vCPUs (AMD EPYC).", "optB88-vdW single point on a slab in our DFT code, with a search for lower electronic states, 2 runs (64 to 81 atoms): 35 to 65 s each on 16 vCPUs (AMD EPYC).", "RPBE single point on a slab in our DFT code, with a search for lower electronic states, 2 runs (64 to 81 atoms): 31 to 38 s each on 16 vCPUs (AMD EPYC).", "searches for saddles and their ends with a learned potential, and not DFT (81 atoms): 16 s on one shared H100.", "rev-vdW-DF2 force constants of an adsorbate by finite differences in our DFT code, 3 runs (81 atoms): 419 to 496 s each on 16 vCPUs (AMD EPYC)."]}